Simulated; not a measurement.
{"series": "Pt on Al's site in different crystals, at a charge of +1, as a scatterer of heat", "what_changes": "the host, in order of its own conductivity", "about": "These values are gathered from the members' own records, and the series may have further members that aren't given here. A pair of members is compared in the methods that have both. The methods disagree on it if two put it in opposite orders, each by more than any stated margin, and it's otherwise too close to tell if one is within that margin. Signs are counted likewise. A percentage is null where the mean size is within the margin. Agreement between methods doesn't show that they're right.", "quantities": [{"quantity": "the thermal resistivity that 1e20 defects per cm³ add at 300 K, in m K/kW", "methods_and_checks": ["Each value is from VASP's force constants in that method, our T-matrix for one defect, and phono3py's Boltzmann equation, with our own sum over the three lowest branches. HSE06 and PBEsol take part of their force constants from r²SCAN, so the three aren't independent. Scattering by free carriers is left out, and for dopants that give them the measured added resistivity is typically four times r²SCAN's. For other impurities r²SCAN's is typically off by a factor of 1.6, either way. Both missed our pass mark of 1.5. Defects nearly always lower the conductivity, so the tally of signs says little here."], "members": [{"member": "Al2O3", "r²SCAN": 13.4, "HSE06": 13.5, "PBEsol": 13.9}, {"member": "AlN", "r²SCAN": 6.48, "HSE06": 6.74, "PBEsol": 7.19}], "agreement": {"all methods": {"on_each_member's_sign": {"agree": 2, "disagree": 0}, "on_each_pair's_order": {"agree": 1, "disagree": 0}}, "HSE06 against r²SCAN": {"on_each_member's_sign": {"agree": 2, "disagree": 0}, "on_each_pair's_order": {"agree": 1, "disagree": 0}, "mean_difference": 0.18, "mean_absolute_difference_as_percent_of_the_mean_size": 1.8, "mean_absolute_difference_in_changes_between_members_as_percent_of_their_mean_size": 2.3}, "PBEsol against r²SCAN": {"on_each_member's_sign": {"agree": 2, "disagree": 0}, "on_each_pair's_order": {"agree": 1, "disagree": 0}, "mean_difference": 0.605, "mean_absolute_difference_as_percent_of_the_mean_size": 6.1, "mean_absolute_difference_in_changes_between_members_as_percent_of_their_mean_size": 3.0}}}, {"quantity": "the fall in the conductivity, as a mean over directions, at 300 K with 1e20 defects per cm³, in per cent", "methods_and_checks": ["Each value is from VASP's force constants in that method, our T-matrix for one defect, and phono3py's Boltzmann equation, with our own sum over the three lowest branches. HSE06 and PBEsol take part of their force constants from r²SCAN, so the three aren't independent. Scattering by free carriers is left out, and for dopants that give them the measured added resistivity is typically four times r²SCAN's. For other impurities r²SCAN's is typically off by a factor of 1.6, either way. Both missed our pass mark of 1.5. Defects nearly always lower the conductivity, so the tally of signs says little here."], "members": [{"member": "Al2O3", "r²SCAN": 34.3, "HSE06": 33.1, "PBEsol": 33.4}, {"member": "AlN", "r²SCAN": 68.7, "HSE06": 69.3, "PBEsol": 68.9}], "agreement": {"margin": 1.0, "all methods": {"on_each_member's_sign": {"agree": 2, "disagree": 0}, "on_each_pair's_order": {"agree": 1, "disagree": 0}}, "HSE06 against r²SCAN": {"on_each_member's_sign": {"agree": 2, "disagree": 0}, "on_each_pair's_order": {"agree": 1, "disagree": 0}, "mean_difference": -0.3, "mean_absolute_difference_as_percent_of_the_mean_size": 1.7, "mean_absolute_difference_in_changes_between_members_as_percent_of_their_mean_size": 5.2}, "PBEsol against r²SCAN": {"on_each_member's_sign": {"agree": 2, "disagree": 0}, "on_each_pair's_order": {"agree": 1, "disagree": 0}, "mean_difference": -0.35, "mean_absolute_difference_as_percent_of_the_mean_size": 1.1, "mean_absolute_difference_in_changes_between_members_as_percent_of_their_mean_size": 3.2}}}, {"quantity": "the guest's mean stiffness against being moved alone, as a change in per cent from that of the atom that it replaces", "methods_and_checks": ["Each value is from VASP's force constants in that method, our T-matrix for one defect, and phono3py's Boltzmann equation, with our own sum over the three lowest branches. HSE06 and PBEsol take part of their force constants from r²SCAN, so the three aren't independent. Scattering by free carriers is left out, and for dopants that give them the measured added resistivity is typically four times r²SCAN's. For other impurities r²SCAN's is typically off by a factor of 1.6, either way. Both missed our pass mark of 1.5."], "members": [{"member": "Al2O3", "r²SCAN": 137.0, "HSE06": 155.0, "PBEsol": 147.0}, {"member": "AlN", "r²SCAN": -39.0, "HSE06": -31.0, "PBEsol": -32.0}], "agreement": {"margin": 2.0, "all methods": {"on_each_member's_sign": {"agree": 2, "disagree": 0}, "on_each_pair's_order": {"agree": 1, "disagree": 0}}, "HSE06 against r²SCAN": {"on_each_member's_sign": {"agree": 2, "disagree": 0}, "on_each_pair's_order": {"agree": 1, "disagree": 0}, "mean_difference": 13.0, "mean_absolute_difference_as_percent_of_the_mean_size": 14.8, "mean_absolute_difference_in_changes_between_members_as_percent_of_their_mean_size": 5.7}, "PBEsol against r²SCAN": {"on_each_member's_sign": {"agree": 2, "disagree": 0}, "on_each_pair's_order": {"agree": 1, "disagree": 0}, "mean_difference": 8.5, "mean_absolute_difference_as_percent_of_the_mean_size": 9.7, "mean_absolute_difference_in_changes_between_members_as_percent_of_their_mean_size": 1.7}}}]}